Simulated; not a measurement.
{"formula": "C28H20N4O10", "space_group": "P-1", "property": "spin–orbit splittings at the band edges", "method": {"name": "r²SCAN with spin–orbit coupling", "program": "dft", "known_error": "In our tests on 11 semiconductors with no atom heavier than tellurium, r²SCAN's split-off energies were typically 5% under the measured ones (in Carrier and Wei, arXiv:cond-mat/0403409), while its gaps are usually too narrow, and its spin splittings have had only one test against measurement (Sakano et al., arXiv:1205.3005)."}, "notes": ["The bands, and so the gap, were made self-consistent with spin–orbit coupling, with no atom moved.", "The crystal has an inversion, which with time reversal keeps every level twofold, so no band's spins are split.", "Coordinates of k are in the reciprocal axes of the conventional cell."], "caution": "The crystal's structure or ground state is in some doubt; see the notes after the results.", "structure": {"cell": {"a": 8.058, "b": 8.79, "c": 9.142, "alpha": 110.48, "beta": 104.57, "gamma": 96.54}, "sites": [["C", "2i", 0.0171, 0.2496, 0.0741], ["C", "2i", 0.034, 0.4459, 0.9431], ["C", "2i", 0.0498, 0.6436, 0.8134], ["C", "2i", 0.0573, 0.2928, 0.9531], ["C", "2i", 0.0748, 0.4934, 0.8218], ["C", "2i", 0.1244, 0.1787, 0.8336], ["C", "2i", 0.1343, 0.3769, 0.6977], ["C", "2i", 0.273, 0.8345, 0.4535], ["C", "2i", 0.3097, 0.9265, 0.3609], ["C", "2i", 0.3102, 0.6798, 0.4229], ["C", "2i", 0.384, 0.6132, 0.2975], ["C", "2i", 0.3854, 0.8576, 0.234], ["C", "2i", 0.4209, 0.7022, 0.2045], ["C", "2i", 0.4212, 0.9526, 0.1342], ["H", "2i", 0.0379, 0.133, 0.0822], ["H", "2i", 0.0792, 0.6763, 0.7175], ["H", "2i", 0.2294, 0.1316, 0.4864], ["H", "2i", 0.2173, 0.8895, 0.5511], ["H", "2i", 0.2826, 0.6082, 0.4926], ["H", "2i", 0.3156, 0.1525, 0.34], ["H", "2i", 0.3018, 0.9827, 0.0728], ["H", "2i", 0.4749, 0.6463, 0.1064], ["H", "2i", 0.4739, 0.8806, 0.0402], ["H", "2i", 0.5153, 0.0717, 0.2104], ["O", "2i", 0.1495, 0.0449, 0.8274], ["O", "2i", 0.1593, 0.2292, 0.7145], ["O", "2i", 0.1607, 0.3945, 0.5804], ["O", "2i", 0.3744, 0.3703, 0.3371], ["O", "2i", 0.4823, 0.3925, 0.1484], ["N", "2i", 0.2698, 0.0761, 0.3889], ["N", "2i", 0.4165, 0.4509, 0.2597]], "relaxed_in": "r²SCAN+rVV10", "starting_structure": "a measured one from the Crystallography Open Database"}, "values": {"r²SCAN_gap_without_the_coupling_eV": 1.01, "r²SCAN_gap_with_the_coupling_eV": 1.01, "valence_top_at": "near k = (0.33, 0.17, 0.25)", "conduction_bottom_at": "zone-boundary point k = (0.5, −0.5, 0)", "valence_spin_splitting_meV": 0, "valence_spin_splitting_coefficient_α_eV_Å": 0, "conduction_spin_splitting_meV": 0, "conduction_spin_splitting_coefficient_α_eV_Å": 0}, "ground_state": {"method": "r²SCAN+rVV10", "program": "dft", "energy_above_hull_meV_per_atom": 302, "magnetic_order": "none"}, "notes_on_the_results": {"notes": ["Without the coupling, neither edge is a threefold level that lies clear of the other bands, so no split-off energy is given.", "The remaining notes are on the crystal's structure and ground state.", "In our tests on crystals of molecules, so narrow a gap in r²SCAN+rVV10 was typically 25 to 40% narrower than HSE06's, which may itself be too narrow."]}, "run_times": {"this_property": ["r²SCAN single point, 2 runs (62 atoms): 10 s (3×3×3 k-mesh) and 22 s (80 k-points) on 16 vCPUs (AMD EPYC).", "r²SCAN single point with band energies, 2 runs (62 atoms, 3×3×3 k-mesh): 20 s (bands at 52 k-points) and 31 s (bands at 98 k-points) on 16 vCPUs (AMD EPYC).", "r²SCAN+SOC single point with band energies (62 atoms, 3×3×3 k-mesh, with a search for the band edges over many further k-points): 74 s on 16 vCPUs (AMD EPYC).", "Together these used 42 vCPU-minutes."]}}